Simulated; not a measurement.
{"material": "amorphous Ti₀.₉Si₀.₁O₂ on GaN", "family": "amorphous insulators on GaN and silicon carbide", "design": {"channel": "GaN", "host": "Ti", "guest": "Si", "share": 0.1, "nitrogen": 0}, "what": "one cell of amorphous Ti₀.₉Si₀.₁O₂", "formula": "Ti32O72Si4", "method": "Quenched from the melt with the learned potential PET-MAD, which also gave the vibrations, and relaxed with its cell in r²SCAN (our DFT code). The gap with vibrations is from one snapshot, so its difference from the gap at rest is noisy. A gap is at Γ. It passes over one filled level for every 20 anions, and up to as many empty ones that are spread over fewer than ten atoms. The number of empty levels that are passed over is 2 in r²SCAN, 0 in HSE06, and in dielectric-dependent PBE0 0 at rest and 4 in the snapshot. So those four gaps may not all end on the same level. With no empty level passed over in each, and the same filled ones, the gaps would be 3.14, 4.35, 5.05 and 4.81 eV. Our DFT code is version 0.2.0, and VASP is version 6.6.1, in our patched build r10. PET-MAD gives forces in two ways, as the gradient of its energy and by a quicker direct prediction, which needn't agree with it. This cell was quenched with the gradient, and the glasses in the method's own check against measurements with the direct forces. The optical permittivity is from r²SCAN in VASP.", "check_against_measurements": {"summary": "Barriers for holes were compared with 18 photoemission values from three groups, mostly of simple oxides on GaN. A change of insulator within one group's values was 0.63 eV off, against 1.03 eV for predicting no change, but among the metal oxides alone it was hardly better than predicting no change. Barriers for electrons failed the same check (1.6 eV off, no better than no change), and oxynitrides, the interface's own dipole and the other properties are unchecked.", "properties": {"barrier for holes": {"bar": "missed, with an error in a change of 0.63 eV, where 0.5 was allowed and predicting no change gives 1.03", "least_change_taken_as_resolved": "0.65 eV"}}, "failed": {"barrier for electrons": "an error in a change of 1.63 eV, against a bar of 0.50 and 1.60 for predicting no change"}}, "known_limit": "Against 12 measured cases on GaN and SiC, ten of this method's conduction edges were within about 0.8 eV, as often high as low. MgO's was about 3 eV too low, and that of an oxide of Al and Ti 1.5 eV too high. So a change in the barrier for electrons between insulators was no better than predicting none.", "caveats": ["By our own rule, a cell is partly crystallised if its cations' strongest Bragg peak is over half a perfect crystal's. Glassy ones have 0.15 to 0.4 of it, and some lie between.", "The hybrid's gaps of these glasses can miss those of real films by about 2 eV either way. Silica's is 9.9 eV against a measured 8.9 (Afanas'ev and Stesmans, 2000), and MgO's barriers on GaN are 2.3 eV for holes and 0.1 for electrons, against a measured 1.2 and 2.8 (Supardan and colleagues, 2019)."], "quench_ps": 14.1, "partly_crystallised": false, "density_g_cm3": 3.046, "optical_permittivity_zz": 4.129, "gap_ev": {"r2scan": 3.358, "hse06": 4.353, "dielectric_dependent_pbe0": 5.048, "dielectric_dependent_pbe0_with_vibrations": null}, "cations": {"Si": {"anions_around": 4.0, "median_bond_angstrom": 1.624}, "Ti": {"anions_around": 5.031, "median_bond_angstrom": 1.892}}, "largest_force_left_ev_angstrom": 0.05, "structure_from_learned_potential": {"lattice_angstrom": [[11.581, 0.0, 0.0], [0.0, 11.581, 0.0], [0.0, 0.0, 11.581]], "sites_fractional": [["O", 0.0222, 0.4262, 0.1563], ["O", 0.1066, 0.3108, 0.3339], ["Si", 0.3509, 0.1098, 0.809], ["O", 0.2919, 0.1232, 0.6822], ["O", 0.8419, 0.3712, 0.3094], ["O", 0.8454, 0.4468, 0.9259], ["O", 0.202, 0.2426, 0.1012], ["O", 0.7294, 0.0715, 0.4228], ["O", 0.4277, 0.127, 0.1121], ["Ti", 0.114, 0.6646, 0.3469], ["O", 0.616, 0.2484, 0.3611], ["Ti", 0.5111, 0.9977, 0.13], ["O", 0.5609, 0.0053, 0.3031], ["O", 0.6492, 0.7503, 0.0365], ["O", 0.9113, 0.2838, 0.7489], ["O", 0.2908, 0.5508, 0.837], ["O", 0.25, 0.3334, 0.5145], ["O", 0.0753, 0.3688, 0.9056], ["Ti", 0.6367, 0.6495, 0.4223], ["O", 0.3883, 0.3904, 0.0608], ["O", 0.7798, 0.2143, 0.9401], ["O", 0.0511, 0.5767, 0.7794], ["Ti", 0.503, 0.4914, 0.0865], ["Ti", 0.3543, 0.6886, 0.8109], ["Ti", 0.5735, 0.0928, 0.4297], ["Ti", 0.7948, 0.2476, 0.3809], ["O", 0.9288, 0.6314, 0.601], ["O", 0.4323, 0.848, 0.1854], ["Ti", 0.8588, 0.2004, 0.6343], ["O", 0.402, 0.7221, 0.6486], ["Ti", 0.6172, 0.0299, 0.7237], ["Ti", 0.2872, 0.0456, 0.5469], ["Ti", 0.7317, 0.0067, 0.2654], ["Si", 0.5681, 0.379, 0.3225], ["Ti", 0.8178, 0.137, 0.0638], ["O", 0.1543, 0.6617, 0.5932], ["O", 0.4886, 0.0859, 0.7933], ["O", 0.0166, 0.7597, 0.4288], ["O", 0.2792, 0.0074, 0.8744], ["Ti", 0.712, 0.4983, 0.8614], ["O", 0.1152, 0.6015, 0.008], ["O", 0.4636, 0.6533, 0.3634], ["Ti", 0.0791, 0.7179, 0.0998], ["Ti", 0.6428, 0.4315, 0.5816], ["O", 0.5042, 0.9224, 0.9943], ["O", 0.972, 0.0796, 0.6497], ["O", 0.5017, 0.361, 0.5826], ["Ti", 0.3934, 0.3044, 0.4854], ["Ti", 0.6683, 0.7773, 0.8738], ["O", 0.7905, 0.6971, 0.4393], ["Ti", 0.7568, 0.7232, 0.1582], ["O", 0.6836, 0.4173, 0.7354], ["O", 0.6286, 0.5847, 0.5766], ["Ti", 0.1964, 0.8771, 0.8876], ["O", 0.7424, 0.1159, 0.7023], ["O", 0.5893, 0.4115, 0.1899], ["O", 0.0121, 0.5274, 0.3823], ["O", 0.8092, 0.1491, 0.2356], ["Ti", 0.013, 0.9357, 0.658], ["Ti", 0.4595, 0.7714, 0.0308], ["O", 0.7898, 0.8757, 0.8745], ["O", 0.1027, 0.8596, 0.0172], ["O", 0.6543, 0.685, 0.2635], ["O", 0.1864, 0.0857, 0.4391], ["O", 0.1616, 0.9203, 0.5922], ["O", 0.3377, 0.2229, 0.8883], ["Ti", 0.0648, 0.167, 0.385], ["Ti", 0.5105, 0.8388, 0.6009], ["O", 0.59, 0.4926, 0.9608], ["O", 0.5003, 0.709, 0.8784], ["O", 0.636, 0.4698, 0.4038], ["O", 0.2035, 0.7159, 0.2093], ["O", 0.9528, 0.2357, 0.0559], ["Ti", 0.3679, 0.7222, 0.2759], ["O", 0.7585, 0.3026, 0.5391], ["Ti", 0.1392, 0.5086, 0.886], ["Si", 0.9038, 0.7355, 0.5096], ["O", 0.234, 0.788, 0.7625], ["Ti", 0.3437, 0.2434, 0.0431], ["O", 0.2246, 0.5444, 0.3814], ["Ti", 0.1392, 0.4338, 0.4421], ["O", 0.374, 0.913, 0.5469], ["O", 0.2628, 0.7638, 0.4127], ["O", 0.8123, 0.5739, 0.1578], ["O", 0.6003, 0.8673, 0.7405], ["Ti", 0.9227, 0.5039, 0.244], ["O", 0.5873, 0.7956, 0.4838], ["O", 0.9015, 0.0119, 0.0278], ["Ti", 0.9195, 0.3144, 0.9072], ["O", 0.9282, 0.194, 0.465], ["O", 0.0745, 0.4515, 0.5881], ["O", 0.9118, 0.7609, 0.0488], ["O", 0.0005, 0.6607, 0.2251], ["O", 0.0377, 0.1291, 0.2427], ["O", 0.4336, 0.6338, 0.1256], ["O", 0.7912, 0.8713, 0.2354], ["Si", 0.05, 0.5772, 0.6403], ["O", 0.5687, 0.0112, 0.5771], ["O", 0.4143, 0.1423, 0.4727], ["Ti", 0.9313, 0.8818, 0.9525], ["O", 0.8981, 0.8532, 0.5896], ["O", 0.4303, 0.3697, 0.347], ["O", 0.7327, 0.65, 0.8227], ["Ti", 0.0659, 0.2734, 0.1648], ["O", 0.313, 0.7743, 0.958], ["O", 0.0371, 0.9009, 0.8159], ["Ti", 0.2536, 0.7801, 0.5697], ["O", 0.6676, 0.04, 0.1146]]}, "structure_after_r2scan": {"lattice_angstrom": [[11.482, -0.25, 0.108], [-0.25, 11.446, 0.124], [0.108, 0.124, 11.606]], "sites_fractional": [["O", 0.0313, 0.4427, 0.1562], ["O", 0.1211, 0.3243, 0.3337], ["Si", 0.3561, 0.1116, 0.8039], ["O", 0.3013, 0.1293, 0.6761], ["O", 0.8531, 0.37, 0.3083], ["O", 0.8527, 0.4556, 0.9248], ["O", 0.1945, 0.2406, 0.0955], ["O", 0.7271, 0.0677, 0.4255], ["O", 0.4147, 0.1111, 0.1094], ["Ti", 0.1071, 0.684, 0.3384], ["O", 0.6215, 0.2471, 0.3638], ["Ti", 0.5035, 0.9865, 0.1309], ["O", 0.554, 0.0028, 0.3065], ["O", 0.6441, 0.7419, 0.0415], ["O", 0.9188, 0.2874, 0.7518], ["O", 0.2873, 0.543, 0.8462], ["O", 0.2618, 0.367, 0.52], ["O", 0.0766, 0.3669, 0.9209], ["Ti", 0.6396, 0.6497, 0.4282], ["O", 0.3977, 0.3757, 0.0711], ["O", 0.7755, 0.2165, 0.9408], ["O", 0.052, 0.5494, 0.7629], ["Ti", 0.5089, 0.4864, 0.0916], ["Ti", 0.35, 0.6844, 0.8125], ["Ti", 0.5702, 0.0896, 0.4326], ["Ti", 0.7992, 0.2432, 0.3828], ["O", 0.9309, 0.6254, 0.5963], ["O", 0.4289, 0.8384, 0.1832], ["Ti", 0.869, 0.2048, 0.6351], ["O", 0.3971, 0.7181, 0.6476], ["Ti", 0.6213, 0.0269, 0.7301], ["Ti", 0.2871, 0.0421, 0.5476], ["Ti", 0.7256, 0.0029, 0.2695], ["Si", 0.5782, 0.3795, 0.3281], ["Ti", 0.8094, 0.1355, 0.0661], ["O", 0.1618, 0.6327, 0.5711], ["O", 0.4952, 0.0915, 0.7951], ["O", 0.0206, 0.7746, 0.4339], ["O", 0.2819, 0.9992, 0.8607], ["Ti", 0.7183, 0.5027, 0.8625], ["O", 0.0976, 0.6229, 0.9929], ["O", 0.4642, 0.6433, 0.3798], ["Ti", 0.0683, 0.7322, 0.0954], ["Ti", 0.6534, 0.4294, 0.5861], ["O", 0.5085, 0.9147, 0.9931], ["O", 0.983, 0.084, 0.6479], ["O", 0.5118, 0.3505, 0.5908], ["Ti", 0.3971, 0.3055, 0.4965], ["Ti", 0.6597, 0.7772, 0.8805], ["O", 0.7952, 0.6988, 0.4383], ["Ti", 0.7558, 0.7201, 0.1591], ["O", 0.6969, 0.4184, 0.7377], ["O", 0.6296, 0.5826, 0.5815], ["Ti", 0.1919, 0.869, 0.8822], ["O", 0.7518, 0.1131, 0.7028], ["O", 0.5987, 0.4126, 0.1946], ["O", 0.0244, 0.5403, 0.3742], ["O", 0.8072, 0.1474, 0.2374], ["Ti", 0.0127, 0.9369, 0.6567], ["Ti", 0.4489, 0.7652, 0.0385], ["O", 0.7757, 0.8942, 0.8749], ["O", 0.0983, 0.8739, 0.0136], ["O", 0.6528, 0.675, 0.2675], ["O", 0.1875, 0.093, 0.4436], ["O", 0.1626, 0.914, 0.5934], ["O", 0.3373, 0.221, 0.8856], ["Ti", 0.0713, 0.1771, 0.3868], ["Ti", 0.5117, 0.8389, 0.6], ["O", 0.594, 0.4882, 0.9617], ["O", 0.4949, 0.7033, 0.8823], ["O", 0.649, 0.4698, 0.4087], ["O", 0.1906, 0.7347, 0.1997], ["O", 0.9409, 0.2476, 0.0652], ["Ti", 0.3566, 0.6835, 0.2925], ["O", 0.7672, 0.3021, 0.5399], ["Ti", 0.1303, 0.5116, 0.8884], ["Si", 0.9056, 0.7374, 0.5131], ["O", 0.222, 0.7716, 0.7595], ["Ti", 0.3398, 0.2326, 0.0413], ["O", 0.2398, 0.5628, 0.3422], ["Ti", 0.1542, 0.4482, 0.433], ["O", 0.3745, 0.9099, 0.5457], ["O", 0.2627, 0.7681, 0.4106], ["O", 0.8105, 0.5696, 0.1533], ["O", 0.5941, 0.8631, 0.7413], ["Ti", 0.924, 0.5108, 0.2412], ["O", 0.5937, 0.7983, 0.4848], ["O", 0.9041, 0.0218, 0.026], ["Ti", 0.9153, 0.3175, 0.9094], ["O", 0.9315, 0.1925, 0.4641], ["O", 0.0547, 0.4324, 0.5637], ["O", 0.8993, 0.7691, 0.0415], ["O", 0.9823, 0.6824, 0.228], ["O", 0.0365, 0.1405, 0.2476], ["O", 0.4283, 0.6201, 0.1337], ["O", 0.7876, 0.8711, 0.2356], ["Si", 0.0467, 0.5569, 0.6252], ["O", 0.5676, 0.0125, 0.5843], ["O", 0.4141, 0.1428, 0.471], ["Ti", 0.9201, 0.8927, 0.9453], ["O", 0.8928, 0.8504, 0.5963], ["O", 0.4395, 0.3723, 0.3582], ["O", 0.7343, 0.6586, 0.8252], ["Ti", 0.0626, 0.2846, 0.1612], ["O", 0.3068, 0.7714, 0.9554], ["O", 0.0316, 0.8983, 0.8123], ["Ti", 0.2534, 0.7731, 0.5692], ["O", 0.6645, 0.0374, 0.117]]}, "notes_on_the_results": {"why_null": "Values of dielectric_dependent_pbe0_with_vibrations that aren't known to be sound are left out."}, "run_times": ["r²SCAN and HSE06 on the channel's crystal in our DFT code (4 atoms): 11 s on 16 vCPUs (Intel Xeon).", "melt and quench of the insulator on the channel with PET-MAD, 10 runs (288 atoms): 1,422 to 3,079 s each on 16 vCPUs (AMD EPYC, Intel Xeon).", "r²SCAN relaxation of the stack in our DFT code, 10 runs (378 atoms): 471 to 1,401 s each on 16 vCPUs (AMD EPYC, Intel Xeon).", "melt, quench and vibrations of the glass with PET-MAD, on its energy's gradient, 6 runs (108 atoms): 4,303 to 5,772 s each on 4 vCPUs (AMD EPYC).", "r²SCAN relaxation of the glass in our DFT code, 6 runs (108 atoms): 199 to 371 s each on 16 vCPUs (AMD EPYC, Intel Xeon).", "levels of the glass in our DFT code, once with HSE06 and twice with dielectric-dependent PBE0, 6 runs (108 atoms): 349 to 1,099 s each on 16 vCPUs (AMD EPYC, Intel Xeon)."]}